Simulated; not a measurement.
{"formula": "Ca2Ti3O8", "space_group": "P6_3mc", "property": "orbital make-up of the electronic states", "method": {"name": "r²SCAN, with Löwdin's projections of the states", "program": "our DFT code", "known_error": "In our tests on 61 crystals, our DFT code and VASP agreed within 0.05 eV on a centre and 1 point on a share nine times in ten, but another choice of orbitals often changes a share by 10 to 60% of itself, and typically moves a centre by 0.1 eV, or by 0.3 for an early metal's d and 0.7 for a metal's p."}, "notes": ["Our DFT code projects the states on free atoms' orbitals, made orthogonal by Löwdin's method, and our own script averages over energy, so counts and shares are approximate.", "A shell's centre is the mean energy of the middle 80% of its filled states, over all its element's atoms, and its marks are the means around their 10% and 90% points. Its count includes its share of the bonds, so a formally empty shell has one too.", "What a shell has below the lowest energy that is counted, as in the 2s bands of N, O and F, is left out, so its count can be short.", "Energies are from the valence-band top, and states are counted down to −12 eV. A shell may have gaps between its marks, so its centre is a mean and needn't be a level. Weight in a distant band can pull a mark far out, and the centre too.", "The shares of the highest filled and the lowest empty state are means over any states that are degenerate with them. Those within 0.3 eV can differ, since a flatter band nearby can outweigh that state.", "The rest of the states lies in shells that aren't named, such as most elements' outer s, or in no orbital, as between the atoms. Most metals' empty p shells aren't projected on, so their neighbours' counts and shares take in part of that weight.", "The empty d shell of Ca is projected on for the shares, and not for the counts.", "The d shell of Ca is wide enough to take in part of the neighbours' states, so its weight in the filled states can be too high.", "The remaining notes are on the crystal's structure and ground state.", "The gap in r²SCAN is typically 20 to 30% too narrow, by our tests."], "caution": "The crystal's structure or ground state is in some doubt; see the notes after the results.", "values": {"filled_shells": {"Ti 3d": {"electrons_per_atom": 1.9, "centre_eV": -3.06, "lower_mark_eV": -4.0, "upper_mark_eV": -1.5}, "O 2p": {"electrons_per_atom": 5.0, "centre_eV": -2.1, "lower_mark_eV": -3.7, "upper_mark_eV": -0.4}}, "shares_within_0.3_eV_of_the_valence_band_top_percent": {"O 2p": 94, "Ca 3d": 3, "Ti 3d": 2, "the rest": 2}, "shares_within_0.3_eV_of_the_conduction_band_bottom_percent": {"Ti 3d": 84, "O 2p": 12, "Ca 3d": 2, "the rest": 3}, "shares_of_the_highest_filled_state_percent": {"O 2p": 96, "Ca 3d": 2, "Ti 3d": 1, "the rest": 2}, "shares_of_the_lowest_empty_state_percent": {"Ti 3d": 88, "O 2p": 9, "Ca 3d": 1, "the rest": 2}}, "structure": {"cell": {"a": 6.039, "c": 10.481}, "sites": [["Ca", "2b", "1/3", "2/3", 0], ["Ca", "2b", "1/3", "2/3", 0.4056], ["Ti", "6c", 0.163, 0.837, 0.6846], ["O", "2a", 0, 0, 0.0859], ["O", "2b", "1/3", "2/3", 0.785], ["O", "6c", 0.1558, 0.8442, 0.2748], ["O", "6c", 0.4772, 0.5228, 0.5804]], "relaxed_in": "r²SCAN", "starting_structure": "a calculated one from the Materials Project"}, "ground_state": {"method": "r²SCAN", "program": "our DFT code", "energy_above_hull_meV_per_atom": 116, "magnetic_order": "none"}, "notes_on_the_results": {"notes": ["The remaining notes are on the crystal's structure and ground state.", "Another structure of this formula, one from the Materials Project in space group C2/m, lies 107 meV per atom below the crystal."]}, "run_times": {"this_property": ["Our DFT code, r²SCAN single point with density of states, 2 runs (26 atoms, 75 k-points, 726-point k-mesh for the density of states): 33 to 41 s each on 16 vCPUs (AMD EPYC).", "Of these, the runs added for the analysis of the shells (methods run: r²SCAN) used 8.8 vCPU-minutes.", "Of these, the runs added for the analysis of the band edges (methods run: r²SCAN) used 11 vCPU-minutes.", "A calculation may also rest on runs that weren't added for it."]}}